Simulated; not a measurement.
{"formula": "Am2GeMoO8", "space_group": "I-4", "property": "magnetic ordering temperature, exchange couplings and magnons", "method": {"name": "r²SCAN fit to collinear orders' energies, with a classical Monte Carlo", "program": "The DFT code and UppASD 6.0.2", "known_error": "Our tests had too few crystals with such spins to give its error."}, "notes": ["These values belong to the calculated collinear order, which may well not be the real one, and another order would have others.", "The couplings are from the energies of collinear orders, with the relaxed crystal held. 14 runs were made, in cells of up to 24 atoms. The k-meshes have 60 to 128 points.", "The Curie–Weiss temperature is much rougher than an ordering temperature, and can have the wrong sign where couplings compete.", "With the same couplings, quantum spins S would have mean-field and Curie–Weiss temperatures (S + 1)/S times as large as these classical ones.", "An element's sites are numbered as they come in the structure.", "The remaining notes are on the crystal's structure and ground state.", "Nearly all the compounds of Am from which the hull is built are copies of like elements' compounds, so a missing competing phase is likelier than usual.", "A partly filled 5f shell has several states in r²SCAN, and a calculation can end in one that is up to 0.1 eV per atom above the lowest, with another gap and another ranking of the magnetic orders. In our tests against measurement, r²SCAN bound trivalent americium too weakly, by about 0.8 eV for each Am atom, and tetravalent by 0.4. So it can make americium divalent where it really isn't.", "The ground state's moments on americium are the spins alone, without the orbital moments that spin–orbit coupling brings. In trivalent americium, the usual kind, the orbital moment cancels the spin, so americium may really have no moment.", "r²SCAN puts the filled 5f levels of americium too high and the empty ones too low, so the real gap may be much wider than r²SCAN's, as it was by 1.5 to 2 eV in our tests of three dioxides.", "With spin–orbit coupling a gap in r²SCAN is usually too narrow, so it needn't be nearer the real one than the gap without.", "r²SCAN can choose the wrong magnetic order, or give one to a crystal that really has none."], "caution": "The crystal's structure or ground state is in some doubt; see the notes after the results.", "values": {"curie_temperature_K": null}, "structure": {"cell": {"a": 5.207, "c": 11.297}, "sites": [["Am", "2a", 0, 0, 0], ["Am", "2c", 0, 0.5, 0.25], ["Ge", "2b", 0, 0, 0.5], ["Mo", "2d", 0, 0.5, 0.75], ["O", "8g", 0.1504, 0.2487, 0.8323], ["O", "8g", 0.161, 0.7635, 0.4134]], "relaxed_in": "r²SCAN", "starting_structure": "a guess, made by putting other elements into another crystal's structure, with its cell estimated from like compounds, by learned potentials and a fit to DFT's volumes"}, "ground_state": {"method": "r²SCAN", "program": "dft", "energy_above_hull_meV_per_atom": 0, "magnetic_order": "ferromagnetic", "kind_of_order_is_decided_in_this_method": false}, "notes_on_the_results": {"notes": ["Because of the f moments of Am, none of the figures below is given as a value.", "They are fitted to E = −Σ J e·e over pairs of unit vectors, so a positive J favours parallel spins. There are 7 couplings, out to 7.4 Å, which take in those of longer bonds. The fit has no separate term for 2 bonds within that reach, the shortest at 6.47 Å, so their couplings are either missing or taken in by others. The fit misses the energies by 0.01 meV per spin, where those energies span 1.9 meV per spin. The spins are Am1 6.0 and Am2 6.0 μB, by the orders' net moments. Spin–orbit coupling is left out, and the functional describes the f moments of Am badly, so what follows may be far from the truth. One of the orders lies 0.40 meV per spin below the calculated order.", "The chief couplings in meV, each with the first atom's number of such neighbours: Am1–Am2 −0.43 (4 at 3.84 Å), +0.44 (4 at 6.47 Å); Am1–Am1 +0.19 (4 at 5.21 Å), +0.05 (8 at 6.74 Å), +0.20 (4 at 7.36 Å); Am2–Am2 −0.31 (4 at 5.21 Å), +0.10 (8 at 6.74 Å).", "All of one atom's couplings add up to: Am1 +2.01, Am2 −0.38 meV.", "Cooled in UppASD, the model ends in a spiral with a period of about 7.2 Å, 0.71 meV per spin below this order. That gain is 63.5% of the cooled state's energy. In that state the Am1–Am2 pairs at 3.84 Å that are parallel in this order have a mean cosine of −0.32, and the Am2–Am2 pairs at 5.21 Å that are parallel in this order have a mean cosine of −0.50.", "In a classical Monte Carlo (UppASD) the cooled state orders at 4.7 K, against 8.8 K in mean field. That state isn't the collinear order that was calculated. The Curie–Weiss temperature is +3.2 K for these classical spins.", "The remaining notes are on the crystal's structure and ground state.", "The magnetic order is undecided, since the lowest states are too close to rank with confidence.", "The gap depends on the order: in r²SCAN and on the same k-points, another state, with opposed spins and no net moment, has a gap that is 0.28 eV wider."]}, "run_times": {"this_property": ["r²SCAN single point, 2 runs (12 atoms, 128 k-points, spin-polarised): 84 to 96 s each on 4 vCPUs (Intel Xeon).", "r²SCAN single point, 12 runs (24 atoms, spin-polarised): from 40 s (64 k-points) to 3.0 min (80 k-points) on 16 vCPUs, summing to 20 min.", "UppASD, classical Heisenberg Monte Carlo temperature scan with the model's ground state (2 spins and 22 couplings per cell, supercells of some thousands of spins): 20 s on 16 vCPUs (Intel Xeon).", "Together these used 5.7 vCPU-hours."]}}